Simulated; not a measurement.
{"guest": "W", "face": "Mo₃Si(110)", "about": "W in place of Si, from the face inwards. That bears on whether it gathers at the face of a growing film of Mo3Si, or is buried in it. The face was cut from the crystal with a = 4.89 Å, with Si outermost.", "method": "Plane-wave PAW DFT in VASP 6.6.1, with its usual datasets at 450 eV. rev-vdW-DF2 made the structures, from the proposals of the learned potential PET-MAD. RPBE, BEEF-vdW and r²SCAN+rVV10 are single points on those, with all lengths scaled to each one's own lattice. The face is an ideal one, in a small cell with no other defect, and energies are electronic unless they say otherwise. The slab is Mo36Si16, 10.1 Å thick with its lowest 16 atoms held, in a cell of 0.68 nm² by 23.9 Å. Its k-mesh is 3×3 for structures and 4×4 shifted for energies, which are extrapolated from a Gaussian smearing of 0.2 eV, and have a dipole correction. The slab's runs have no spin, and each state was tested for a magnet from one start in rev-vdW-DF2. Against rev-vdW-DF2's, lengths are +0.8% in RPBE, +0.4% in BEEF-vdW, -0.2% in r²SCAN+rVV10. The guest is counted from solid W, and the atom that it replaces from solid Si, which needn't be in equilibrium with this compound.", "search": "One Si atom was replaced in each of 2 of its planes. At each site, PET-MAD relaxed 32 starts up to 1.5 Å off the site, and DFT the lowest one or two that stayed within 2.4 Å of it and left the other atoms on theirs. Any structure in which whole planes of the film had slid was set aside, even if lower, since these values are for the unfaulted film. The guest may be lower between the atoms, on top of the face, or where a neighbour has filled the site, none of which is sought here, and nor is any barrier.", "known_errors": ["Our check against measurements, mostly quoted ones, had only lone atoms in pure metals, with no halogen and only two on a lattice site. It added the interstitials' zero-point energies. For the deepest H's energy against the enthalpy of solution in the bulk, in 14 cases (H), rev-vdW-DF2 was off by a mean 0.11 eV (24% of their mean size), and by 21% in the changes between them, which met our mark. The first figure is 42% in RPBE, 52% in BEEF-vdW and 23% in r²SCAN+rVV10. For the face's state against the deepest, beside the enthalpy of segregation, in 15 cases (C, S, Si and H), rev-vdW-DF2 was off by a mean 0.29 eV (23% of their mean size), and by 56% in the changes between them, which missed our mark. The first figure is 25% in RPBE, 25% in BEEF-vdW and 30% in r²SCAN+rVV10. Those on a lattice site were off by 0.70 eV (50%) and 0.75 eV (79%), against measurements that we had marked beforehand as weak.", "In random samples, the differences between a case's states and tops moved by a mean 0.01 eV (1% of their mean size) and at most 0.10 eV, in 174 cases, with two more k-points each way in rev-vdW-DF2. Lone atoms' formation energies then moved by a mean 0.01 eV (1% of their mean size) and at most 0.14 eV, in 171 cases. The Bader charges' grid wasn't tested.", "Our DFT code, a second code with its own datasets, differed on the energies between states and tops by a mean 0.02 eV (1% of their mean size) and at most 0.14 eV, in 122 cases, and in r²SCAN+rVV10 by a mean 0.02 eV (1% of their mean size) and at most 0.15 eV, in 122 cases. It didn't repeat the formation energies.", "On lattice sites, a larger slab moved those differences in rev-vdW-DF2 by a mean 0.11 eV (13% of their mean size) and at most 0.53 eV, in 18 cases, and the formation energies by a mean 0.09 eV (5% of their mean size) and at most 0.59 eV, in 20 cases.", "Between the atoms, a larger slab moved those differences in rev-vdW-DF2 by a mean 0.08 eV (4% of their mean size) and at most 0.37 eV, in 9 cases, and the formation energies by a mean 0.05 eV (4% of their mean size) and at most 0.20 eV, in 9 cases.", "With three times the starts, on the same potential, 1 of 119 states and 1 of 15 tops were new or over 0.05 eV lower."], "sites": [{"site_under_the_outermost_atoms_Å": 0.0, "the_guest_lies": "in the site", "formation_energy_eV": {"rev-vdW-DF2": 3.05, "RPBE": 3.03, "BEEF-vdW": 3.06, "r²SCAN+rVV10": 3.4, "range": "0.37 eV, 12% of their mean size", "signs": "agree"}, "energy_over_that_at_3.2_Å_eV": {"rev-vdW-DF2": 0.99, "RPBE": 0.99, "BEEF-vdW": 0.95, "r²SCAN+rVV10": 1.09, "range": "0.14 eV, 14% of their mean size", "signs": "agree"}, "in_rev-vdW-DF2": {"move_off_the_site_Å": 0.2, "height_over_the_clean_face's_outermost_atoms_Å": 0.14, "nearest_neighbours_Å": {"Mo": [2.54, 2.57, 2.57, 2.63, 2.88, 2.88]}, "bader_charge_e": -0.19, "largest_move_of_a_film_atom_Å": 0.1, "it_and_its_neighbours_Å": "W 0.00 0.00 0.14; Mo 0.58 -0.41 -2.30; Mo 1.83 1.66 -0.57; Mo -0.96 -2.28 -0.57; Mo 2.08 -1.47 -0.52; Mo -0.90 2.14 -1.56; Mo -2.32 0.13 -1.56"}}, {"site_under_the_outermost_atoms_Å": 3.2, "the_guest_lies": "in the site", "formation_energy_eV": {"rev-vdW-DF2": 2.06, "RPBE": 2.04, "BEEF-vdW": 2.11, "r²SCAN+rVV10": 2.31, "range": "0.27 eV, 13% of their mean size", "signs": "agree"}, "in_rev-vdW-DF2": {"move_off_the_site_Å": 0.07, "height_over_the_clean_face's_outermost_atoms_Å": -3.16, "nearest_neighbours_Å": {"Mo": [2.68, 2.74, 2.74, 2.76, 2.78, 2.78, 2.78, 2.8, 2.8, 2.81, 2.82, 2.82]}, "bader_charge_e": -0.11, "largest_move_of_a_film_atom_Å": 0.09, "it_and_its_neighbours_Å": "W 0.00 0.00 -3.16; Mo -2.08 1.47 -2.33; Mo 2.14 0.00 -1.45; Mo 0.71 -2.01 -1.45; Mo 2.12 -1.50 -4.08; Mo -0.74 -2.51 -4.08; Mo 2.12 1.54 -4.08; Mo -0.65 0.46 -0.50; Mo 0.62 2.60 -2.35; Mo -2.25 -1.46 -2.35; Mo 0.72 -0.51 -5.83; Mo -2.15 0.02 -4.99; Mo -0.73 2.02 -4.99"}}], "run_times": ["rev-vdW-DF2 single points on a crystal at several volumes in VASP, 3 runs (1 to 8 atoms): 395 to 710 s each on 16 vCPUs (AMD EPYC).", "RPBE single points on a crystal at several volumes in VASP, 3 runs (1 to 8 atoms): 21 to 120 s each on 16 vCPUs (AMD EPYC).", "BEEF-vdW single points on a crystal at several volumes in VASP, 3 runs (1 to 8 atoms): 228 to 517 s each on 16 vCPUs (AMD EPYC, Intel Xeon).", "r²SCAN+rVV10 single points on a crystal at several volumes in VASP, 3 runs (1 to 8 atoms): 94 to 455 s each on 16 vCPUs (AMD EPYC).", "a search with the learned potential PET-MAD, 3 runs (52 atoms): 41 to 52 s each on 16 vCPUs (AMD EPYC).", "rev-vdW-DF2 relaxation of a slab in VASP, with the learned potential PET-MAD choosing the steps, 4 runs (52 atoms): 652 to 1,158 s each on 16 vCPUs (AMD EPYC).", "rev-vdW-DF2 single point on a slab in VASP, with Bader's charges by critic2, 3 runs (52 atoms): 444 to 709 s each on 16 vCPUs (AMD EPYC, Intel Xeon).", "RPBE, BEEF-vdW and r²SCAN+rVV10 single points on a slab in VASP, 3 runs (52 atoms): 2,678 to 2,864 s each on 16 vCPUs (AMD EPYC, Intel Xeon).", "rev-vdW-DF2 test for spin in VASP, 3 runs (52 atoms): 1,137 to 1,710 s each on 16 vCPUs (AMD EPYC)."]}